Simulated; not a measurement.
{"formula": "Cs2TaNiS4", "space_group": "Fddd", "property": "orbital make-up of the electronic states", "method": {"name": "r²SCAN+rVV10, with Löwdin's projections of the states", "program": "our DFT code", "known_error": "In our tests on 61 crystals, our DFT code and VASP agreed within 0.05 eV on a centre and 1 point on a share nine times in ten, but another choice of orbitals often changes a share by 10 to 60% of itself, and typically moves a centre by 0.1 eV, or by 0.3 for an early metal's d and 0.7 for a metal's p."}, "notes": ["Our DFT code projects the states on free atoms' orbitals, made orthogonal by Löwdin's method, and our own script averages over energy, so counts and shares are approximate.", "A shell's centre is the mean energy of the middle 80% of its filled states, over all its element's atoms, and its marks are the means around their 10% and 90% points. Its count includes its share of the bonds, so a formally empty shell has one too.", "Energies are from the valence-band top, and states are counted down to −12 eV, or −17 for Cs 5p, Ta 5d and S 3p. A shell may have gaps between its marks, so its centre is a mean and needn't be a level. Weight in a distant band can pull a mark far out, and the centre too.", "The shares of the highest filled and the lowest empty state are means over any states that are degenerate with them. Those within 0.3 eV can differ, since a flatter band nearby can outweigh that state.", "The rest of the states lies in shells that aren't named, such as most elements' outer s, or in no orbital, as between the atoms. Most metals' empty p shells aren't projected on, so their neighbours' counts and shares take in part of that weight.", "The empty d shell of Cs isn't projected on, so the other atoms' shares take in part of that weight.", "These states are calculated without spin–orbit coupling, which would split Cs 5p and Ta 5d.", "The remaining notes are on the crystal's structure and ground state.", "r²SCAN's large moments can open a gap in a chalcogenide or pnictide of Fe, Co or Ni that is really a metal, as FeSe is, though a real gap may also be over twice as wide.", "r²SCAN+rVV10 can choose the wrong magnetic order, or give one to a crystal that really has none."], "values": {"filled_shells": {"Cs 5p": {"electrons_per_atom": 6.0, "centre_eV": -8.67, "lower_mark_eV": -8.9, "upper_mark_eV": -8.4}, "Ni 3d": {"electrons_per_atom": 8.7, "centre_eV": -1.75, "lower_mark_eV": -4.0, "upper_mark_eV": -0.2}, "Ta 5d": {"electrons_per_atom": 3.8, "centre_eV": null, "lower_mark_eV": null, "upper_mark_eV": -1.1}, "S 3p": {"electrons_per_atom": 4.8, "centre_eV": -3.2, "lower_mark_eV": -4.7, "upper_mark_eV": -1.3}}, "shares_within_0.3_eV_of_the_valence_band_top_percent": {"Ni 3d": 65, "S 3p": 29, "Ta 5d": 3, "the rest": 3}, "shares_within_0.3_eV_of_the_conduction_band_bottom_percent": {"Ni 3d": 64, "S 3p": 25, "Ta 5d": 6, "the rest": 5}, "shares_of_the_highest_filled_state_percent": {"Ni 3d": 52, "S 3p": 42, "Ta 5d": 3, "the rest": 3}, "shares_of_the_lowest_empty_state_percent": {"Ni 3d": 59, "S 3p": 30, "Ta 5d": 7, "the rest": 5}}, "structure": {"origin_choice": 2, "cell": {"a": 5.574, "b": 14.12, "c": 24.028}, "sites": [["Cs", "16g", 0.125, 0.125, 0.3005], ["Ni", "8a", 0.125, 0.125, 0.125], ["Ta", "8b", 0.125, 0.125, 0.625], ["S", "32h", 0.1235, 0.2806, 0.4259]], "relaxed_in": "r²SCAN+rVV10", "starting_structure": "a calculated one from the Alexandria database"}, "ground_state": {"method": "r²SCAN+rVV10", "program": "our DFT code", "energy_above_hull_meV_per_atom": 9, "magnetic_order": "antiferromagnetic"}, "notes_on_the_results": {"notes": ["Part of Ta 5d lies far down, among the s bands, which pull its lower mark down to −9.7 eV, and can pull its centre too, which comes out at −3.71 eV, so neither is given as a value.", "The highest energy at which Cs 5p holds most of the states is −8.47 eV, and the next band begins 2.95 eV above that."]}, "run_times": {"this_property": ["Our DFT code, r²SCAN+rVV10 single point with density of states (16 atoms, 6×6×6 k-mesh, 11×11×11 k-mesh for the density of states, spin-polarised): 7.4 min on 16 vCPUs (Intel Xeon)."]}}